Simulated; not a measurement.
{"formula": "K2ZnSn2Se6", "space_group": "P4/ncc", "property": "relaxed structure and ground state", "method": {"name": "rVV10", "program": "VASP 6.6.1", "in_general": "The crystal is relaxed with density functional theory in VASP, a plane-wave PAW code, using rVV10, a nonlocal van der Waals functional, with spin. DFT starts from a learned potential's guess (PET-MAD or PET-OMat) where that lies near the starting structure, and from the starting structure too where the guess goes far. A few collinear magnetic orders are tried wherever a moment survives, and the relaxation keeps the starting symmetry unless such an order lowers it. All this is at 0 K, for perfectly ordered crystals, without zero-point energy, spin–orbit coupling or a Hubbard U. VASP gives the energies, forces and stresses, and our own optimiser moves the atoms and the cell, with the stress corrected for the finite cutoff."}, "values": {"volume_Å3_per_atom": 30.51, "density_g_per_cm3": 4.23, "formation_energy_eV_per_atom": -0.704, "band_gap_eV": 1.22, "least_direct_gap_eV": 1.29, "magnetic_order": "none"}, "structure": {"origin_choice": 2, "cell": {"a": 8.212, "c": 19.907}, "sites": [["K", "4c", 0.25, 0.25, 0.0264], ["K", "4c", 0.25, 0.25, 0.3237], ["Zn", "4b", 0.75, 0.25, 0], ["Sn", "8e", 0.75, 0.25, 0.1611], ["Se", "8f", 0.0808, 0.9192, 0.25], ["Se", "16g", 0.0662, 0.5902, 0.0804]], "relaxed_in": "rVV10", "starting_structure": "a measured one from the Crystallography Open Database", "before_relaxation": {"space_group": "P4/ncc", "origin_choice": 2, "cell": {"a": 8.151, "c": 19.57}, "sites": [["K", "4c", 0.25, 0.25, 0.0252], ["K", "4c", 0.25, 0.25, 0.3234], ["Zn", "4b", 0.75, 0.25, 0], ["Sn", "8e", 0.75, 0.25, 0.1617], ["Se", "8f", 0.0853, 0.9147, 0.25], ["Se", "16g", 0.0711, 0.5924, 0.0815]]}}, "measured": ["Measured at an unlisted temperature: a = 8.151 Å and c = 19.570 Å (Zhou et al., Dalton Transactions, 2016; COD 7038846). The relaxed volume is 3.2% larger. In the measured cell, the relaxed fractional coordinates put every atom within 0.06 Å of its measured place."], "notes_on_the_results": {"notes": ["Relaxed K₂ZnSn₂Se₆: space group P4/ncc, 44 atoms in the primitive cell, 30.51 Å³ per atom, 4.23 g/cm³", "Neighbours: K1 has 8 Se (4 at 3.35 and 4 at 3.60 Å). K2 has 8 Se (4 at 3.39 and 4 at 3.48 Å). Zn has 4 Se at 2.56 Å [ZnSe₄ tetrahedron, angles 103 to 113°]. Sn has 4 Se (2 at 2.57 and 2 at 2.64 Å) [SnSe₄ tetrahedron, angles 96 to 117°]. Se1 has 2 Sn at 2.64 Å (84° apart) and 2 K at 3.39 Å. Se2 has 1 Zn at 2.56 Å, 1 Sn at 2.57 Å (Zn–Se–Sn 77°) and 3 K (1 at 3.35, 1 at 3.48 and 1 at 3.60 Å). The shortest Zn–Sn distance is 3.21 Å and Sn–Sn 3.54 Å.", "Formation energy: −0.704 eV per atom, from bcc K (space group Im-3m), hcp Zn (space group P6_3/mmc), grey Sn (space group Fd-3m) and trigonal Se (space group P3_121).", "Magnetism: no moments survive from a start with parallel spins.", "Band gap (rVV10): 1.22 eV, indirect, from a point near k = (0.23, 0.23, 0) to Γ. At their nearest, the two edges' k-points lie 0.25 Å⁻¹ apart. The least direct gap is 1.29 eV, at Γ. Here k is in the reciprocal axes of the conventional cell."]}, "run_times": {"this_calculation": ["The learned potential PET-MAD, first guess at the structure, which DFT may not use (44 atoms): 12 s on 4 vCPUs (Intel Xeon).", "VASP, rVV10 single point, 2 runs (44 atoms): 6.8 min (9 k-points, spin-polarised, light settings) and 7.8 min (16 k-points) on 32 vCPUs (AMD EPYC).", "The learned potential PET-OMat, finite-difference Hessian to precondition DFT's relaxation (44 atoms): 8 s on 4 vCPUs (AMD EPYC).", "VASP, rVV10 relaxation (44 atoms, 9 k-points, 5 steps): 15 min on 32 vCPUs (AMD EPYC).", "VASP, rVV10 single point with band energies (44 atoms, 8 k-points, bands at 81 k-points): 71 min on 32 vCPUs (Intel Xeon).", "Together these used 54 vCPU-hours."]}}